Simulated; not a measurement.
{"formula": "BaOs2O6", "space_group": "P-31m", "property": "a calculation that gave no result", "of": {"calculation": "magnetocrystalline anisotropy", "settings": {"functional": "r2SCAN", "self-consistent": false}}, "method": {"name": "magnetocrystalline anisotropy, for the crystal as relaxed in r²SCAN", "program": "dft"}, "notes": ["The remaining notes are on the crystal's structure and ground state.", "The magnetic orders were compared without spin–orbit coupling, which is strong on Os, and can change which is lowest.", "r²SCAN can choose the wrong magnetic order, or give one to a crystal that really has none."], "caution": "The crystal's structure or ground state is in some doubt; see the notes after the results.", "structure": {"cell": {"a": 5.313, "c": 5.614}, "sites": [["Ba", "1a", 0, 0, 0], ["Os", "2d", "1/3", "2/3", 0.5], ["O", "6k", 0.3828, 0, 0.3134]], "relaxed_in": "r²SCAN", "starting_structure": "a calculated one, made by putting other elements into a structure from the Materials Project or the Crystallography Open Database and relaxing it with the learned potential PET-OMat"}, "ground_state": {"method": "r²SCAN", "program": "dft", "energy_above_hull_meV_per_atom": 36, "magnetic_order": "antiferromagnetic"}, "notes_on_the_results": {"notes": ["The anisotropy is not settled, since second variation couldn't be solved, and self-consistent runs alone aren't made for an order of so low a symmetry. The finest k-mesh has 125 points, with a smearing of 0.05 eV.", "The remaining notes are on the crystal's structure and ground state.", "The crystal lies 36 meV per atom above another structure of this formula, one built by analogy with a form of KOs₂O₆, in space group P-1.", "Without a U, the gap in r²SCAN of a compound with moments on an open d shell can be several times too narrow."]}, "run_times": {"this_calculation": ["r²SCAN single point with force-theorem magnetic anisotropy, stopped by an error (9 atoms, 5×5×5 k-mesh, spin-polarised): 54 s on 16 vCPUs (Intel Xeon).", "r²SCAN single point (9 atoms, 5×5×5 k-mesh, spin-polarised): 88 s on 4 vCPUs (Intel Xeon).", "pymatgen, Ewald sums of magnetic dipoles: 1 s on 4 vCPUs (AMD EPYC).", "Together these used 20 vCPU-minutes."]}}